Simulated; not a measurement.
{"formula": "Fe3B2", "space_group": "P4/mbm", "property": "surface energy and work function", "of": {"face": "(1 1 0)", "terminations": ["Fe, with 2 Fe at 0.58 Å beneath it as cut", "B, with Fe2B2 at 0.90 Å beneath it as cut"]}, "method": {"name": "r²SCAN on a slab", "program": "dft", "known_error": "In our r²SCAN tests on four faces of Fe and Ni, work functions were 0.25 to 1.0 eV too low, and Fe's mean surface energy matched measurement; other magnets' are untested."}, "notes": ["The slab was started in the crystal's magnetic order, and no other was tried at the face.", "The surface stress is rough: in our test on one face of a metal, it went from 0.8 to 1.9 N/m with the mesh and the thickness.", "The moments are sizes, for each element's outermost atoms, however deep those lie. Each is within a sphere whose radius is about 0.4 of its atom's shortest bond, so a change in that bond at the face changes the value by that alone.", "The cut breaks 44.2 Fe–B (2.18 to 2.22 Å) and 39.8 Fe–Fe (2.50 to 2.88 Å) bonds per nm², for the two new faces together.", "The slab's two sides differ, so its energy and stress are their means, and any pair of numbers is in the order of the terminations.", "The slab is bare and stoichiometric. A learned potential (PET-OMat) chose its cut and starting positions, from which r²SCAN relaxed it, with its middle held. A reconstruction may have been missed, and no other thickness was tried.", "The remaining notes are on the crystal's structure and ground state.", "r²SCAN can give a metal moments that are too large, or that the real one lacks, and can choose the wrong order."], "structure": {"cell": {"a": 5.525, "c": 2.896}, "sites": [["Fe", "2a", 0, 0, 0], ["Fe", "4h", 0.1757, 0.6757, 0.5], ["B", "4g", 0.3848, 0.8848, 0]], "relaxed_in": "r²SCAN", "starting_structure": "a calculated one from the Open Quantum Materials Database", "slab": {"atoms": 30, "thickness_A": 11.7, "surface_cell": {"a": 2.9, "b": 7.81, "gamma": 90.0}}}, "values": {"mean_surface_energy_J_per_m2": 3.05, "work_function_eV": [4.62, 5.27], "mean_tensile_surface_stress_averaged_over_directions_N_per_m": 4.2, "outer_atoms_move_out_from_slab_middle_A": [{"Fe": -0.16}, {"B": -0.16}], "moment_within_spheres_of_topmost_atoms_μB": [{"Fe": 2.52}, {"Fe": 2.19}], "their_moment_within_spheres_in_the_crystal_μB": [{"Fe": 2.36}, {"Fe": 2.36}]}, "ground_state": {"method": "r²SCAN", "program": "dft", "energy_above_hull_meV_per_atom": 0, "magnetic_order": "ferromagnetic"}, "notes_on_the_results": {"notes": ["Another cut of this face gives 3.0 J/m², as the mean of its two sides."]}, "run_times": {"this_property": ["The learned potential PET-OMat, first guess at the structure, which DFT may not use (10 atoms): 8 s on 4 vCPUs (AMD EPYC).", "The learned potential PET-OMat, screening and relaxations of candidate slabs, 3 runs (at most 96 atoms): from 38 s (1 face) to 2.4 min (11 faces) on 16 vCPUs (AMD EPYC), summing to 3.9 min.", "r²SCAN relaxation in a fixed cell, 5 runs (spin-polarised, cell with vacuum): from 32 s (20 atoms, 91 k-points, 5 steps) to 2.1 min (60 atoms, 35 k-points, 5 steps) on 16 vCPUs (AMD EPYC), summing to 6.9 min.", "r²SCAN single point, 10 runs (spin-polarised): from 19 s (10 atoms, 2,280 k-points) to 2.8 min (60 atoms, 70 k-points, cell with vacuum) on 16 vCPUs (AMD EPYC), summing to 11 min.", "Together these used 5.9 vCPU-hours.", "These runs were for 5 cuts of its faces together."]}}